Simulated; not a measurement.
{"formula": "Li7W5O16", "space_group": "P1", "property": "electric field gradients and quadrupole couplings", "method": {"name": "r²SCAN+U (U = 3 eV on W)", "program": "dft", "known_error": "In our tests on 74 crystals, none a known magnet or with a U, 83 quadrupole couplings lay typically 10% from the measured ones, but small ones can be far off, and in four salts with nearly degenerate d orbitals Fe's Mössbauer splittings were mostly 1.6 to 3 times too large."}, "notes": ["The gradients are for atoms at rest. Vzz is the tensor's principal value of largest size. A coupling is the size of eQVzz/h, for the isotope's tabulated quadrupole moment Q (Stone, IAEA, INDC(NDS)-0833, 2021). A site's number counts its element's sites in the structure's order.", "Spin–orbit coupling is left out, which can move the gradients at and beside W. In our tests it moved some heavy elements' by next to nothing, and Bi's in Bi₂Se₃ by over half.", "The gradients are those of the magnetic state, whose order, uneven filling of the orbitals or slight distortion can give a site a gradient or an asymmetry that the structure's symmetry forbids. Where it makes a site's atoms differ, the largest is given. An NQR line leaves out the hyperfine field of that order, which would split it.", "The remaining notes are on the crystal's structure and ground state.", "The gap in r²SCAN+U may be too narrow, but a U on Mo or W can also open a gap in a crystal that is really a metal.", "The magnetic orders were compared without spin–orbit coupling, which is strong on W, and can change which is lowest.", "r²SCAN+U can choose the wrong magnetic order, or give one to a crystal that really has none.", "A U can give moments to a compound with one d electron that really has none, as it does the metal SrVO₃, and VO₂, whose ions really pair."], "caution": "Some of these results are doubtful; see the notes after them.", "values": {"sites": {"Li1": {"Vzz_1e21_V_per_m2": -0.175, "asymmetry": 0.39, "Vzz_axis": "towards a neighbouring O", "isotope": "7Li", "quadrupole_coupling_size_MHz": 0.169, "highest_NQR_line_MHz": 0.087}, "Li2": {"Vzz_1e21_V_per_m2": 0.102, "asymmetry": 0.82, "Vzz_axis": "at 72° to its shortest bond (to O)", "isotope": "7Li", "quadrupole_coupling_size_MHz": 0.098, "highest_NQR_line_MHz": 0.054}, "Li3": {"Vzz_1e21_V_per_m2": -0.089, "asymmetry": 0.67, "Vzz_axis": "at 24° to its shortest bond (to O)", "isotope": "7Li", "quadrupole_coupling_size_MHz": 0.086, "highest_NQR_line_MHz": 0.046}, "Li4": {"Vzz_1e21_V_per_m2": -0.25, "asymmetry": 0.83, "Vzz_axis": "at 13° to its shortest bond (to O)", "isotope": "7Li", "quadrupole_coupling_size_MHz": 0.245, "highest_NQR_line_MHz": 0.136}, "Li5": {"Vzz_1e21_V_per_m2": -0.135, "asymmetry": 0.48, "Vzz_axis": "towards a neighbouring O", "isotope": "7Li", "quadrupole_coupling_size_MHz": 0.13, "highest_NQR_line_MHz": 0.067}, "Li6": {"Vzz_1e21_V_per_m2": -0.197, "asymmetry": 0.23, "Vzz_axis": "towards a neighbouring O", "isotope": "7Li", "quadrupole_coupling_size_MHz": 0.19, "highest_NQR_line_MHz": 0.096}, "Li7": {"Vzz_1e21_V_per_m2": 0.066, "asymmetry": 0.71, "Vzz_axis": "at 84° to its shortest bond (to O)", "isotope": "7Li", "quadrupole_coupling_size_MHz": 0.064, "highest_NQR_line_MHz": 0.035}, "W1": {"Vzz_1e21_V_per_m2": -16.5, "asymmetry": 0.95}, "W2": {"Vzz_1e21_V_per_m2": -19.5, "asymmetry": 0.6}, "W3": {"Vzz_1e21_V_per_m2": -53.3, "asymmetry": 0.32}, "W4": {"Vzz_1e21_V_per_m2": -14.5, "asymmetry": 0.63}, "W5": {"Vzz_1e21_V_per_m2": -16.6, "asymmetry": 0.18}, "O1": {"Vzz_1e21_V_per_m2": 2.75, "asymmetry": 0.51, "isotope": "17O", "quadrupole_coupling_size_MHz": 1.7, "highest_NQR_line_MHz": 0.489}, "O2": {"Vzz_1e21_V_per_m2": 4.25, "asymmetry": 0.49, "isotope": "17O", "quadrupole_coupling_size_MHz": 2.63, "highest_NQR_line_MHz": 0.756}, "O3": {"Vzz_1e21_V_per_m2": 1.18, "asymmetry": 0.54, "isotope": "17O", "quadrupole_coupling_size_MHz": 0.732, "highest_NQR_line_MHz": 0.209}, "O4": {"Vzz_1e21_V_per_m2": 3.74, "asymmetry": 0.25, "isotope": "17O", "quadrupole_coupling_size_MHz": 2.31, "highest_NQR_line_MHz": 0.685}, "O5": {"Vzz_1e21_V_per_m2": -2.67, "asymmetry": 0.95, "isotope": "17O", "quadrupole_coupling_size_MHz": 1.65, "highest_NQR_line_MHz": 0.441}, "O6": {"Vzz_1e21_V_per_m2": 3.32, "asymmetry": 0.42, "isotope": "17O", "quadrupole_coupling_size_MHz": 2.05, "highest_NQR_line_MHz": 0.597}, "O7": {"Vzz_1e21_V_per_m2": -3.09, "asymmetry": 0.12, "isotope": "17O", "quadrupole_coupling_size_MHz": 1.91, "highest_NQR_line_MHz": 0.572}, "O8": {"Vzz_1e21_V_per_m2": 4.0, "asymmetry": 0.45, "isotope": "17O", "quadrupole_coupling_size_MHz": 2.47, "highest_NQR_line_MHz": 0.716}, "O9": {"Vzz_1e21_V_per_m2": -3.71, "asymmetry": 0.43, "isotope": "17O", "quadrupole_coupling_size_MHz": 2.3, "highest_NQR_line_MHz": 0.667}, "O10": {"Vzz_1e21_V_per_m2": 3.04, "asymmetry": 0.75, "isotope": "17O", "quadrupole_coupling_size_MHz": 1.88, "highest_NQR_line_MHz": 0.518}, "O11": {"Vzz_1e21_V_per_m2": -2.95, "asymmetry": 0.16, "isotope": "17O", "quadrupole_coupling_size_MHz": 1.82, "highest_NQR_line_MHz": 0.544}, "O12": {"Vzz_1e21_V_per_m2": 4.16, "asymmetry": 0.15, "isotope": "17O", "quadrupole_coupling_size_MHz": 2.58, "highest_NQR_line_MHz": 0.77}, "O13": {"Vzz_1e21_V_per_m2": 4.06, "asymmetry": 0.43, "isotope": "17O", "quadrupole_coupling_size_MHz": 2.51, "highest_NQR_line_MHz": 0.728}, "O14": {"Vzz_1e21_V_per_m2": 1.72, "asymmetry": 1.0, "isotope": "17O", "quadrupole_coupling_size_MHz": 1.06, "highest_NQR_line_MHz": 0.281}, "O15": {"Vzz_1e21_V_per_m2": 2.4, "asymmetry": 0.95, "isotope": "17O", "quadrupole_coupling_size_MHz": 1.49, "highest_NQR_line_MHz": 0.397}, "O16": {"Vzz_1e21_V_per_m2": -2.9, "asymmetry": 0.22, "isotope": "17O", "quadrupole_coupling_size_MHz": 1.79, "highest_NQR_line_MHz": 0.533}}}, "structure": {"cell": {"a": 5.919, "b": 5.897, "c": 9.767, "alpha": 90.95, "beta": 88.95, "gamma": 120.8}, "sites": [["Li", "1a", 0, 0, 0], ["Li", "1a", 0.0087, 0.5069, 0.1898], ["Li", "1a", 0.1784, 0.3143, 0.5199], ["Li", "1a", 0.2741, 0.2503, 0.2638], ["Li", "1a", 0.3404, 0.171, 0.7864], ["Li", "1a", 0.5188, 0.5126, 0.0013], ["Li", "1a", 0.6618, 0.8359, 0.7045], ["W", "1a", 0.0137, 0.5, 0.7928], ["W", "1a", 0.1543, 0.7942, 0.5024], ["W", "1a", 0.5122, 0.9967, 0.0231], ["W", "1a", 0.6985, 0.3369, 0.5031], ["W", "1a", 0.7022, 0.8249, 0.2711], ["O", "1a", 0.0328, 0.4798, 0.3856], ["O", "1a", 0.0184, 0.9784, 0.3874], ["O", "1a", 0.1592, 0.3369, 0.8681], ["O", "1a", 0.1703, 0.8177, 0.8848], ["O", "1a", 0.2852, 0.6514, 0.6435], ["O", "1a", 0.3483, 0.1478, 0.5993], ["O", "1a", 0.345, 0.1683, 0.089], ["O", "1a", 0.3772, 0.7018, 0.1514], ["O", "1a", 0.5313, -0.0136, 0.4005], ["O", "1a", 0.5566, 0.5022, 0.3958], ["O", "1a", 0.6498, 0.854, 0.9026], ["O", "1a", 0.6867, 0.3336, 0.8786], ["O", "1a", 0.8139, 0.1371, 0.1481], ["O", "1a", 0.8205, 0.6826, 0.1486], ["O", "1a", 0.8447, 0.216, 0.6364], ["O", "1a", 0.8495, 0.652, 0.6465]], "relaxed_in": "r²SCAN+U (U = 3 eV on W)", "starting_structure": "a calculated one from the Materials Project"}, "ground_state": {"method": "r²SCAN+U", "program": "dft", "energy_above_hull_meV_per_atom": 57, "magnetic_order": "antiferromagnetic"}, "notes_on_the_results": {"notes": ["We haven't compared a gradient at W1, W2, W3, W4 and W5 with measurement, so the known error doesn't cover it.", "Where the asymmetry is near 1, Vzz's sign and axis say little.", "The remaining notes are on the crystal's structure and ground state.", "The crystal's relaxation moved far from the starting structure.", "The lowest calculated mixture of competing phases rests on the fitted energy of W, with which that metal's compounds are usually off by 0.1 eV for each of its atoms, and seldom by over 0.3. Alloys and other metal-rich compounds of W are left out in r²SCAN+U, and one of them might lower the mixture.", "The electrons with a U may settle in several states, and this is the lowest that a search found in this cell.", "A U works against bonds between atoms of Mo or W, and favours moments in their place: in our tests with r²SCAN, it removed the pairs of MoO₂'s measured structure, and took the real La₂Mo₂O₇ from 9 to 67 meV per atom above the hull. This crystal has such bonds, so its energy above the hull is probably too high. Here such atoms have moments and lie near enough to bond, so those moments, the structure and any gap may be false."]}, "run_times": {"this_property": ["r²SCAN+U single point with electric field gradients (56 atoms, 84 k-points, spin-polarised): 10 min on 16 vCPUs (Intel Xeon)."]}}